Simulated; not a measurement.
{"formula": "SrRh2F11", "space_group": "I4/mcm", "property": "a calculation that gave no result", "of": {"calculation": "the dielectric response"}, "method": {"name": "the dielectric response, for the crystal as relaxed in r²SCAN", "program": "dft"}, "notes": ["Perturbation theory here doesn't take r²SCAN with spin. So this calculation moves atoms for the vibrations and the Born charges, and takes the electronic permittivity from HSE06, or failing that from PBEsol. It also repeats the whole in PBEsol, for comparison. But where the gap on the k-mesh is under 0.3 eV, it first relaxes the crystal again, with a U or in PBEsol, and in PBEsol perturbation theory gives everything.", "The remaining notes are on the crystal's structure and ground state.", "r²SCAN can choose the wrong magnetic order, or give one to a crystal that really has none."], "caution": "Some of these results are doubtful; see the notes after them.", "structure": {"cell": {"a": 8.948, "c": 10.621}, "sites": [["Sr", "4a", 0, 0, 0.25], ["Rh", "8h", 0.1573, 0.6573, 0], ["F", "4d", 0, 0.5, 0], ["F", "8h", 0.3017, 0.8017, 0], ["F", "32m", 0.0551, 0.2339, 0.3746]], "relaxed_in": "r²SCAN", "starting_structure": "a calculated one from the Alexandria database"}, "ground_state": {"method": "r²SCAN", "program": "dft", "energy_above_hull_meV_per_atom": 20, "magnetic_order": "ferromagnetic", "kind_of_order_is_decided_in_this_method": false}, "notes_on_the_results": {"notes": ["Those differ slightly, which adds to the error of any difference between the runs, and can by itself fail a check.", "The electrons, or their response, did not reach self-consistency.", "The remaining notes are on the crystal's structure and ground state.", "The magnetic order is undecided, since no other order was obtained on this structure.", "A distortion to a lower symmetry shifts atoms by up to 0.06 Å, which is averaged out in the structure that is given.", "Without a U, the gap in r²SCAN of a compound with moments on an open d shell can be several times too narrow.", "The ground state leaves out spin–orbit coupling, which is strong on Rh, and can change or remove the moments, and with them the order and any gap."]}, "run_times": {"this_calculation": ["PBEsol+U single point, 2 runs (28 atoms, 3×3×3 k-mesh, spin-polarised): 2.8 to 4.3 min each on 4 vCPUs (Intel Xeon).", "PBEsol+U search for the lowest filling of the orbitals (28 atoms, 2×2×2 k-mesh, spin-polarised, light settings): 10 min on 4 vCPUs (Intel Xeon).", "PBEsol+U single point, 3 runs (28 atoms, 3×3×3 k-mesh, spin-polarised): 64 s to 1.8 min each on 4 vCPUs (Intel Xeon), summing to 4.4 min.", "PBEsol+U single point (28 atoms, 128 k-points, spin-polarised): 53 s on 16 vCPUs (Intel Xeon).", "PBEsol+U relaxation, 2 runs (28 atoms, spin-polarised): 53 s (105 k-points, 2 steps) and 81 s (4×4×4 k-mesh, 8 steps) on 16 vCPUs (Intel Xeon).", "PBEsol+U single point with band energies, 2 runs (28 atoms, 105 k-points, spin-polarised): 43 s (bands at 34 k-points) and 61 s (bands at 68 k-points) on 16 vCPUs.", "PBEsol+U DFPT Γ-point phonons, permittivity and Born charges with their ground state, with its SCF unconverged, 2 runs (28 atoms, 105 k-points, spin-polarised): 88 min to 2.4 h each on 16 vCPUs (Intel Xeon).", "Together these used 65 vCPU-hours."]}}